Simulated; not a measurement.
{"formula": "Rb2CoF4", "space_group": "I4/mmm", "property": "Bader charges", "method": {"name": "r²SCAN+U (U = 2.3 eV on Co), with Bader's analysis of the density", "program": "our DFT code", "known_error": "In our tests on over 100 crystals, our DFT code's and VASP's mean charges of an element differed by 0.01 e in the median, and by about 0.3 e at most, in perchlorates, where our DFT code's match a calculation with all the electrons."}, "notes": ["A Bader charge is not an oxidation state: in a salt it's usually smaller, and in an alloy it also counts how the atoms share the space.", "Our own script averages the atoms' charges, and gives any maximum of the density on a bond between two like atoms of a non-metal or metalloid to those atoms.", "The remaining notes are on the crystal's structure and ground state.", "In our tests on five chlorides and bromides, the gap in r²SCAN with a U was up to 1.5 eV too narrow. We have tested no fluoride, whose gap may be several eV too narrow.", "r²SCAN+U can choose the wrong magnetic order, or give one to a crystal that really has none."], "structure": {"cell": {"a": 4.137, "c": 13.717}, "sites": [["Rb", "4e", 0, 0, 0.3539], ["Co", "2a", 0, 0, 0], ["F", "4c", 0, 0.5, 0], ["F", "4e", 0, 0, 0.148]], "relaxed_in": "r²SCAN+U (U = 2.3 eV on Co)", "starting_structure": "a calculated one from the Materials Project"}, "values": {"mean_charges_e": {"Rb": 0.9, "Co": 1.53, "F": -0.83}, "mean_basin_volumes_Å3": {"Rb": 24.6, "Co": 9.0, "F": 14.6}}, "ground_state": {"method": "r²SCAN+U", "program": "our DFT code", "energy_above_hull_meV_per_atom": 0, "magnetic_order": "antiferromagnetic"}, "run_times": {"this_property": ["Our DFT code, r²SCAN+U single point with Bader charges (14 atoms, 160 k-points, spin-polarised): 26 s on 16 vCPUs (AMD EPYC)."]}}